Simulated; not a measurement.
{"formula": "ZnCr2S4", "space_group": "Fd-3m", "property": "the elastic constants, and the bulk, shear and Young's moduli", "method": {"name": "small strains, starting from the crystal as relaxed in revPBE", "program": "our DFT code", "run_in": "revPBE", "as_run": ["Our DFT code strained the relaxed crystal, in revPBE."], "in_general": "The cell is strained slightly along each independent direction, its atoms are relaxed, and the elastic constants are read from the stresses, in the ground state's own method and magnetic order. The moduli are Hill's means for a dense polycrystal at 0 K. They say how a perfect crystal gives at first, and nothing of when it yields or breaks. Our DFT code, VASP or ABINIT gives the forces and stresses, and our own scripts fit the constants to them. Outside our DFT code they also relax the atoms, and they correct VASP's stress for its cutoff."}, "notes": ["Our DFT code strained the relaxed crystal, in revPBE."], "values": {"bulk_modulus_in_GPa": 81, "shear_modulus_in_GPa": 39, "Young's_modulus_in_GPa": 102}, "structure": {"origin_choice": 2, "cell": {"a": 10.097}, "sites": [["Zn", "8a", 0.125, 0.125, 0.125], ["Cr", "16d", 0.5, 0.5, 0.5], ["S", "32e", 0.2604, 0.2604, 0.2604]], "relaxed_in": "revPBE", "starting_structure": "a measured one from the Crystallography Open Database"}, "notes_on_the_results": {"notes": ["Elastic constants in GPa (atoms relaxed under strains of about 1%, averaged over magnetic domains): C₁₁ = 124, C₁₂ = 58.8, C₄₄ = 44.6.", "A polycrystal, by Hill's mean: bulk modulus 80.5 GPa, shear modulus 39.3 GPa, Young's modulus 102 GPa, Poisson's ratio 0.29."]}, "run_times": {"this_calculation": ["Our DFT code, revPBE relaxation in a fixed cell for the elastic constants, 5 runs (28 atoms, 36 k-points, spin-polarised): from 19 s (1 step) to 3.0 min (5 steps) on 16 vCPUs, summing to 9.4 min."]}}